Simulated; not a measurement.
{"formula": "WMoSe4", "space_group": "P-6m2", "property": "point defect", "of": {"defect": "Se on W's site"}, "method": {"name": "r²SCAN+rVV10 supercell at one k-point, searched from several starting structures in PBEsol, corrected for its size, and set against HSE06's band edges", "program": "VASP 6.6.1, with our DFT code for the band edges and the permittivity, and pydefect 0.10.1 for the correction", "known_error": "This sort of defect wasn't checked systematically, but donors' levels deeper than 0.1 eV were 0.4 eV from measured ones on average, and anion vacancies' 0.6 eV; formation energies were 0.5 eV off for Schottky and Frenkel pairs, nearly all in halides, and a like calculation of neutral oxygen vacancies was 0.8 eV off."}, "notes": ["Charges from +2 to −2 were calculated, in a supercell of 54 atoms whose images lie 9.9 Å apart. There, at one mean-value k-point, away from Γ, VASP relaxed 18 defect structures with PBEsol, and then, with r²SCAN+rVV10, the best at each charge that the defect held. A relaxation stops, often at its first step in the second functional, once it is predicted to gain under 4 meV more in the first or 8 meV in the second, and that gain is counted. One that runs out of steps may have up to 50 meV left. The size correction (after Kumagai and Oba) uses a static permittivity of 6.6 to 15.5 by axis."], "caution": "Some of these results are doubtful; see the notes after them.", "structure": {"cell": {"a": 3.302, "c": 13.122}, "sites": [["W", "1a", 0, 0, 0], ["Mo", "1d", "1/3", "2/3", 0.5], ["Se", "2g", 0, 0, 0.3736], ["Se", "2h", "1/3", "2/3", 0.1269]], "relaxed_in": "r²SCAN+rVV10", "starting_structure": "a calculated one from the Alexandria database"}, "values": {"host_band_gap_eV": 1.42, "stable_charges": [0, -1], "further_charges_may_be_stable": true, "transition_levels": [{"charges": "0/-1", "above_valence_band_eV": 0.88, "below_conduction_band_eV": 0.54}], "formation_energy_with_fermi_level_at_valence_band_top_eV": {"+2": 3.38, "+1": 3.1, "0": 3.03, "-1": 3.91}, "formation_energy_with_fermi_level_in_mid_gap_eV": 3.03, "growth_for_these_energies": {"favours_the_defect": "most", "chemical_potentials_from_elements_at_0_K_eV": {"Se": 0.0, "W": -1.85}, "in_equilibrium_with": ["elemental Se", "solid MoSe₂ from the Materials Project"]}, "opposite_growth": {"chemical_potentials_from_elements_at_0_K_eV": {"Se": -0.93, "W": 0.0}, "in_equilibrium_with": ["elemental W", "solid MoSe₂ from the Materials Project"], "adds_to_formation_energy_eV": 2.78}, "unpaired_electrons": {"0": 0, "-1": 1}, "capture_of_a_carrier": {"charge_before": -1, "captures": "hole", "zero_phonon_line_eV": 0.88, "relaxation_energy_eV": 0.03, "mean_phonon_energy_meV": null, "huang_rhys_factor": null, "classical_barrier_to_nonradiative_capture_eV": null, "emission_peak_if_radiative_eV": 0.85, "emission_width_at_300_K_eV": 0.09}}, "ground_state": {"method": "r²SCAN+rVV10", "program": "our DFT code", "energy_above_hull_meV_per_atom": 1, "magnetic_order": "none"}, "notes_on_the_results": {"notes": ["Aligned by the mean electrostatic potential, HSE06's valence-band top lies 0.20 eV below r²SCAN+rVV10's, and its conduction-band bottom 0.20 eV above r²SCAN+rVV10's, whose gap is 1.02 eV with the supercell's settings. These values leave out spin–orbit coupling, which narrows the ground state's gap by 0.06 eV. Unless it is said below, a deep level stays put while those edges move, so its depth changes by that edge's shift.", "No positive state was found to be stable in the gap (though the crossing (+1/0) lies only 0.08 eV inside the valence band). It isn't clear whether one of its orbitals shifts with a band edge from r²SCAN to HSE06, which leaves its level (−1/−2) unsettled.", "At a charge of 0, it has 4 Se at 2.52 Å and 2 W at 2.75 Å, where W had 6 Se at 2.53 Å (of which 2 Se are now 3.13 Å away), and lies 0.7 Å off the site. At a charge of −1, with one unpaired electron and 71% of the atoms' spin on two W, it has 4 Se at 2.52 Å and 2 W at 2.76 Å, where W had 6 Se at 2.53 Å (of which 2 Se are now 3.14 Å away), and lies 0.7 Å off the site. At a charge of −2, it has 4 Se at 2.52 Å and 2 W at 2.75 to 2.78 Å, where W had 6 Se at 2.53 Å (of which 2 Se are now 3.18 Å away), and lies 0.7 Å off the site.", "These energies put the crystal 1 meV per atom above its competing phases of other formulas, which is within the functional's error, so it is taken as level with them, which narrows the chemical potentials' range or fixes them.", "At a charge of −1 the defect can capture a hole from the valence-band top, which frees 0.88 eV. The atoms then move, by 0.7 amu^½ Å in mass-weighted distance, and give 0.03 eV to phonons, so the emission peaks at 0.85 eV. They relax too little within the cell for the phonons' energy to be told from noise, but by a classical estimate the band is 0.09 eV wide at half its height at 300 K. As it came, that energy is 25 meV, for a Huang–Rhys factor of 1.1, which is only for information. The two states' parabolas cross 6.7 eV up, which is the classical barrier to capture without light. Any error in HSE06's gap passes into these energies. With so little relaxation the barrier can't be told from noise either. In our tests in GaN, this method's emission peaks were 0.15 to 0.9 eV too low.", "The energy at a charge of −2 turns on whether one of its orbitals shifts with a band edge from r²SCAN to HSE06, so neither that nor its levels are settled. The charge +1 would be stable if its energy weren't taken to move with the valence-band top from r²SCAN to HSE06. In our runs HSE06 gave about two thirds of such defects a positive charge, so any level near that band may be wrong, and +1 may be stable. Whether a charge more negative than −1 is stable isn't known, since that turns on an energy that this method can't give.", "These numbers aren't settled, and are only for information. With the Fermi level at the valence-band top, the formation energy came out at 5.27 eV at a charge of −2. Counted from the valence-band top, the runs put the level (−1/−2) at 1.36 eV.", "At a charge of +2 and +1, where it isn't stable, the last carriers may be the band's own, which only so small a cell holds near the defect. Only the nearest neighbours are listed, so longer bonds may be left out.", "The remaining notes are on the crystal's structure and ground state.", "At its size, the gap in r²SCAN+rVV10 is typically 20 to 40% too narrow, by our tests, and can be under half the real one."]}, "run_times": {"this_property": ["Our DFT code, r²SCAN single point, 2 runs (6 atoms): 7 s (98 k-points) and 10 s (363 k-points) on 4 vCPUs (AMD EPYC).", "Our DFT code, r²SCAN single point with band energies, 3 runs (6 atoms): from 7 s (98 k-points, bands at 70 k-points) to 16 s (98 k-points, bands at 18 k-points) on 4 vCPUs, summing to 30 s.", "Our DFT code, HSE06 single point with band energies (6 atoms, 128 k-points, bands at 2 k-points): 35 s on 16 vCPUs (AMD EPYC).", "Our DFT code, r²SCAN DFPT Γ-point phonons, permittivity and Born charges with their ground state (6 atoms, 300 k-points, further k-points of its own for the field's response): 34 s on 16 vCPUs (AMD EPYC).", "pydefect, finite-size charge corrections, 17 runs: 2 to 3 s each on 4 vCPUs (AMD EPYC), summing to 44 s.", "Its runs, timed or not, include those on the perfect crystal, and any on an element, but not those behind its hull of competing phases."]}}